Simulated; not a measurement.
{"formula": "Mn3O4", "space_group": "I4_1/amd", "property": "the optical frequencies, with the atoms that move in each", "method": {"name": "lattice dynamics at Γ, starting from the crystal as relaxed in revPBE+D3", "program": "our DFT code", "run_in": "revPBE+D3", "as_run": ["Our DFT code calculated the vibrations at Γ by perturbation theory in revPBE+D3, for the relaxed crystal, in its magnetic order and averaged over that order's domains."], "in_general": "The harmonic frequencies at the zone centre of the primitive cell are calculated in the ground state's own method and magnetic order, for a metal or an insulator. They leave out the longitudinal shift, anharmonicity and the rest of the zone, so they can't show that a crystal is stable. Against 15 or more crystals' measurements, r²SCAN's and HSE06's highest frequency was typically 2 or 3% off, more if soft. Our DFT code gives the force constants, or VASP the forces on displaced atoms, from which our own scripts take them. The scripts impose the crystal's symmetry and the acoustic sum rule, and find the modes."}, "notes": ["Our DFT code calculated the vibrations at Γ by perturbation theory in revPBE+D3, for the relaxed crystal, in its magnetic order and averaged over that order's domains."], "caution": "Some of these results are doubtful; see the notes after them.", "structure": {"origin_choice": 2, "cell": {"a": 5.736, "c": 9.476}, "sites": [["Mn", "4a", 0, 0.75, 0.125], ["Mn", "8d", 0, 0, 0.5], ["O", "16h", 0, 0.0242, 0.2562]], "relaxed_in": "revPBE+D3", "starting_structure": "a measured one from the Crystallography Open Database"}, "values": {"lowest_optical_vibration_at_Γ_in_cm⁻¹": 110, "highest_vibration_at_Γ_without_the_longitudinal_shift_in_cm⁻¹": 595}, "notes_on_the_results": {"notes": ["Optical vibrations at Γ in cm⁻¹, each with the element that has the largest share of its kinetic energy: 110 (×2, 82% Mn), 143 (×2, 93% Mn), 151 (×2, 80% Mn), 163 (74% Mn), 166 (93% Mn), 174 (97% Mn), 204 (82% Mn), 215 (×2, 55% O), 244 (89% Mn), 251 (67% O), 272 (×2, 86% O), 281 (100% O), 332 (53% Mn), 338 (77% O), 351 (×2, 54% O), 362 (82% Mn), 366 (100% O), 382 (100% O), 412 (65% O), 442 (82% O), 464 (×2, 67% O), 465 (×2, 94% O), 490 (89% O), 534 (×2, 100% O), 561 (×2, 72% O), 562 (81% O), 575 (98% O), 587 (100% O), 595 (85% O). In a polar crystal these are the transverse frequencies.", "Each element's frequency in cm⁻¹, if one of its atoms moved in every primitive cell, all in step, with the other atoms held, as a root mean square over sites and directions: Mn 262 and O 425. The root mean square of all the frequencies at Γ, with the three acoustic ones as zero, is 364 cm⁻¹."], "on_the_method": {"caveats": ["D3's coefficients change steeply with this crystal's size, which may have given it a false cell, energy, modulus or magnetic order."]}}, "run_times": {"this_calculation": ["Our DFT code, revPBE+D3 DFPT Γ-point phonons with their ground state (14 atoms, 144 k-points, spin-polarised): 25 min on 16 vCPUs (Intel Xeon)."]}}